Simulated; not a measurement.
{"formula": "Rb2TiSe2S", "space_group": "P-1", "property": "band gap", "method": {"name": "HSE06, without phonons or spin–orbit coupling, but for the values that name the coupling", "program": "dft", "known_error": "In our tests on 150 semiconductors to which it gave 1 to 4 eV, HSE06 missed the measured gap by 0.3 eV on average, and was up to about 1 eV too narrow in ionic ones."}, "notes": ["HSE06's band edges were sought on its k-mesh, at points where the ground state's bands lie at or near their edges, and where its own levels pointed to a narrower gap. So a place that symmetry doesn't fix is usually taken from those bands, and is only rough.", "Coordinates of k are in the reciprocal axes of the conventional cell."], "values": {"band_gap_eV": 2.2, "gap_type": "indirect, but nearly direct", "valence_top_at": "near k = (0.1, 0.33, 0.32)", "conduction_bottom_at": "Γ", "least_direct_gap_eV": 2.22, "least_direct_gap_at": "near k = (0.03, 0.32, 0.28)", "band_gap_with_spin_orbit_eV": 2.19}, "structure": {"cell": {"a": 7.03, "b": 7.605, "c": 8.736, "alpha": 73.78, "beta": 70.19, "gamma": 66.96}, "sites": [["Rb", "2i", 0.0848, 0.1913, 0.1473], ["Rb", "2i", 0.3477, 0.5508, 0.3118], ["Ti", "2i", 0.3727, 0.0542, 0.677], ["Se", "2i", 0.1625, 0.3682, 0.7272], ["Se", "2i", 0.3832, 0.8237, 0.9166], ["S", "2i", 0.2882, 0.9499, 0.4888]], "relaxed_in": "r²SCAN+rVV10", "starting_structure": "a calculated one from the Open Quantum Materials Database"}, "ground_state": {"method": "r²SCAN+rVV10", "program": "dft", "energy_above_hull_meV_per_atom": 22, "band_gap_eV": 1.47, "magnetic_order": "none"}, "notes_on_the_results": {"notes": ["The gap with spin–orbit coupling is HSE06's, less the 0.01 eV that the coupling takes from the gap in r²SCAN on this structure."]}, "run_times": {"this_property": ["HSE06 single point with band energies (12 atoms, 48 k-points, bands at 6 k-points): 28 s on 32 vCPUs (Intel Xeon).", "r²SCAN single point (12 atoms, 36 k-points): 14 s on 4 vCPUs (Intel Xeon).", "r²SCAN single point (12 atoms, 120 k-points): 10 s on 16 vCPUs (Intel Xeon).", "r²SCAN single point with band energies, 2 runs (12 atoms, 36 k-points): 7 s (bands at 37 k-points) and 25 s (bands at 105 k-points) on 16 vCPUs.", "r²SCAN single point with band energies (12 atoms, 36 k-points, bands at 15 k-points): 13 s on 4 vCPUs (Intel Xeon).", "r²SCAN+SOC single point with band energies (12 atoms, 36 k-points, with a search for the band edges over many further k-points): 26 s on 16 vCPUs (Intel Xeon).", "Together these used 35 vCPU-minutes.", "Of these, the runs added for a study of the band edges with spin–orbit coupling (methods run: r²SCAN, r²SCAN+SOC) used 20 vCPU-minutes.", "A calculation may also rest on runs that weren't added for it."]}}